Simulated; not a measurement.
{"formula": "TiPdP", "space_group": "P-62m", "property": "optical response and colour of a metal", "method": {"name": "r²SCAN", "program": "dft", "known_error": "In our tests on 21 metals, its reflectance near 633 nm missed the measured one by 4 percentage points in the median, but by 19 to 28 in copper, TiN and AuAl₂, and in an earlier test by 38 in VN."}, "notes": ["The spectrum is that of independent particles, without local fields or spin–orbit coupling. The free electrons' damping isn't calculated, but taken as 0.1 eV. The transitions between bands are smeared by 0.1 eV, and their lifetimes, which would smooth peaks and dips, are left out.", "A reflectance is a flat surface's at normal incidence, and the colour is that of its mirror reflection in daylight. They and ε are means over polarisations. The film is free-standing and has that mean ε, and the sunlight is AM1.5G. The sphere is far smaller than the wavelength, and a value for a range is a mean over photon energy. The dip is the lowest clear local minimum from 390 to 750 nm, and its place is only rough.", "These are the figures of the magnetic order that is given, and can change much with that order. The plasma energy and colour can be far off if the moments are false.", "The lowest plasmon is taken as the first energy at which ε₁ rises through zero with an ε₂ under 2, or under 5 if that zero is sharp. The strongest peak of energy loss can lie far higher. Over 8 eV ε₁ often grazes zero, so the plasmon can be many eV wide, and another zero could have counted. Its energy hasn't been tested against measurement."], "caution": "The crystal's structure or ground state is in some doubt; see the notes after the results.", "values": {"unscreened_plasma_energy_of_free_electrons_eV": 2.38, "least_unscreened_plasma_energy_over_polarisations_eV": 1.96, "polarisation_of_plasmon_and_onset": "along c", "lowest_plasmon_eV": 18.41, "interband_onset_eV": null, "reflectance_percent": {"450 nm": 46, "550 nm": 52, "633 nm": 52, "650 nm": 51}, "permittivity_at_633_nm": {"ε1": 11, "ε2": 24}, "dip_in_reflectance": {"wavelength_nm": 700, "reflectance_percent": 48}, "interband_ε2": {"0.5 eV": 32, "0.75 eV": 25, "1 eV": 29, "1.25 eV": 23, "1.5 eV": 21, "2 eV": 25, "3 eV": 15, "5 eV": 9.1}, "colour_CIELAB": {"L*": 77, "a*": 0, "b*": 5, "C*": 5}, "sunlight_absorbed_by_an_opaque_piece_percent": 49, "daylight_through_a_10_nm_film_percent": 22, "width_of_hyperbolic_range_eV": 0.0, "absorption_of_a_small_sphere_in_water_um2_per_um3": {"400 to 700 nm": 13, "700 to 1350 nm": 4.6}, "mean_interband_ε2_from_800_to_2500_nm": 25}, "structure": {"cell": {"a": 6.334, "c": 3.73}, "sites": [["Ti", "3f", 0.4028, 0, 0], ["Pd", "3g", 0.7357, 0, 0.5], ["P", "1a", 0, 0, 0], ["P", "2d", "1/3", "2/3", 0.5]], "relaxed_in": "r²SCAN", "starting_structure": "a calculated one from the Alexandria database"}, "ground_state": {"method": "r²SCAN", "program": "dft", "energy_above_hull_meV_per_atom": 18, "magnetic_order": "ferromagnetic", "kind_of_order_is_decided_in_this_method": false}, "notes_on_the_results": {"notes": ["The free electrons' plasma energy is 2.38 eV (2.0 across c and 3.1 along c). The plasmon is given for light polarised along c, where the crystal conducts best. That polarisation's ε₁ first rises through zero at 0.60 eV, but with an ε₂ of 27 that is too damped to count as a plasmon. The lowest zero that is sharp, or has little loss, is the plasmon at 18.41 eV.", "For light polarised along c, the ε₂ of the transitions between bands is already over 1 at 0.3 eV, the lowest energy that is looked at, so no onset is given. A clear window, in which it stays under 1 just above the plasmon, is looked for only where the plasmon lies under 5 eV.", "At 633 nm, depending on the polarisation, it reflects 53% across c and 50% along c, a contrast of 3 points.", "The absorption of a small sphere of it in water has no strong, clear peak between 0.5 and 5 eV, but rises to 50 μm² per μm³ by 5 eV. The sphere's plasmon needs ε₁ near −3.5 and a small ε₂.", "From 3.29 eV to 4.32 eV, ε₁ is negative for one polarisation and positive for another, and that is the widest of several such stretches. But to count as hyperbolic it has to be larger in size than ε₂ in both, and no such range is 0.05 eV wide. Within that stretch it comes nearest at 3.88 eV, where ε is −1.2 + 12i across c and 1.4 + 11i along c.", "The remaining notes are on the crystal's structure and ground state.", "Another structure of this formula, one built by analogy with a form of TiNiP, in space group Pnma, lies 6 meV per atom below the crystal.", "The magnetic order is undecided, since the lowest states are too close to rank with confidence. DFT often gives a metal weak moments that the real one lacks, so this one's may not be real."]}, "run_times": {"this_property": ["r²SCAN single point with independent-particle optics (9 atoms, 896 k-points, 126 bands, k·p interpolation between the k-points, spin-polarised): 3.3 min on 4 vCPUs (AMD EPYC)."]}}